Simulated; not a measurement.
{"formula": "Sc3AlO", "space_group": "Cmcm", "property": "Bader charges", "method": {"name": "r²SCAN, with Bader's analysis of the density", "program": "our DFT code", "known_error": "In our tests on over 100 crystals, our DFT code's and VASP's mean charges of an element differed by 0.01 e in the median, and by about 0.3 e at most, in perchlorates, where our DFT code's match a calculation with all the electrons."}, "notes": ["Sites are numbered by element in the order of the structure's list, and are given only where an element's atoms differ by 0.05 e or more.", "A Bader charge is not an oxidation state: in a salt it's usually smaller, and in an alloy it also counts how the atoms share the space.", "Our own script averages the atoms' charges, and gives any maximum of the density on a bond between two like atoms of a non-metal or metalloid to those atoms.", "Electrons between the atoms, as in an electride, count as an atom's unless the density has a maximum there."], "values": {"mean_charges_e": {"Sc": 1.23, "Al": -2.12, "O": -1.56}, "charges_of_unlike_sites_e": {"Sc1": 0.95, "Sc2": 1.37}, "mean_basin_volumes_Å3": {"Sc": 13.5, "Al": 32.6, "O": 12.6}}, "structure": {"cell": {"a": 3.318, "b": 11.557, "c": 8.924}, "sites": [["Sc", "4c", 0, 0.0379, 0.25], ["Sc", "8f", 0, 0.3741, 0.0391], ["Al", "4c", 0, 0.7455, 0.25], ["O", "4a", 0, 0, 0]], "relaxed_in": "r²SCAN", "starting_structure": "a calculated one from the Alexandria database"}, "ground_state": {"method": "r²SCAN", "program": "our DFT code", "energy_above_hull_meV_per_atom": 39, "magnetic_order": "none"}, "notes_on_the_results": {"notes": ["The remaining notes are on the crystal's structure and ground state.", "The crystal lies 39 meV per atom above another structure of this formula, one from OQMD in space group Pm-3m."]}, "run_times": {"this_property": ["Our DFT code, r²SCAN single point with Bader charges (10 atoms, 600 k-points): 28 s on 4 vCPUs (AMD EPYC)."]}}